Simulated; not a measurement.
{"formula": "Hf4FeCu", "space_group": "P4/mmm", "property": "orbital make-up of the electronic states", "method": {"name": "r²SCAN, with Löwdin's projections of the states", "program": "our DFT code", "known_error": "In our tests on 61 crystals, our DFT code and VASP agreed within 0.05 eV on a centre and 1 point on a share nine times in ten, but another choice of orbitals often changes a share by 10 to 60% of itself, and typically moves a centre by 0.1 eV, or by 0.3 for an early metal's d and 0.7 for a metal's p."}, "notes": ["Our DFT code projects the states on free atoms' orbitals, made orthogonal by Löwdin's method, and our own script averages over energy, so counts and shares are approximate.", "A shell's centre is the mean energy of the middle 80% of its filled states, over all its element's atoms, and its marks are the means around their 10% and 90% points. Its count includes its share of the bonds, so a formally empty shell has one too.", "Energies are from the Fermi level, and states are counted down to −12 eV, or −17 for Hf 5d. A shell may have gaps between its marks, so its centre is a mean and needn't be a level. Weight in a distant band can pull a mark far out, and the centre too.", "Densities of states are of both spins, and are converged to about 5%, except beside narrow peaks and in dips. Those at the Fermi level are averaged over about 0.1 eV, so beside a steep edge they take in its tail.", "The rest of the states lies in shells that aren't named, such as most elements' outer s, or in no orbital, as between the atoms. Most metals' empty p shells aren't projected on, so their neighbours' counts and shares take in part of that weight.", "These states are calculated without spin–orbit coupling, which would split Hf 5d.", "The remaining notes are on the crystal's structure and ground state.", "r²SCAN puts the magnetic metals Cr, Fe and Co too low in energy beside many of their compounds, so one that has been made can seem unstable, most of all where that element is among its competing phases.", "r²SCAN can give a metal moments that are too large, or that the real one lacks, and can choose the wrong order."], "caution": "The crystal's structure or ground state is in some doubt; see the notes after the results.", "structure": {"cell": {"a": 3.179, "c": 10.767}, "sites": [["Hf", "2g", 0, 0, 0.3401], ["Hf", "2h", 0.5, 0.5, 0.144], ["Fe", "1a", 0, 0, 0], ["Cu", "1d", 0.5, 0.5, 0.5]], "relaxed_in": "r²SCAN", "starting_structure": "a calculated one from the Alexandria database"}, "values": {"filled_shells": {"Hf 5d": {"electrons_per_atom": 3.1, "centre_eV": -1.69, "lower_mark_eV": -3.9, "upper_mark_eV": -0.3}, "Fe 3d": {"electrons_per_atom": 6.9, "centre_eV": -1.47, "lower_mark_eV": -2.9, "upper_mark_eV": -0.4}, "Cu 3d": {"electrons_per_atom": 9.7, "centre_eV": -3.44, "lower_mark_eV": -4.0, "upper_mark_eV": -2.5}}, "states_at_the_fermi_level_per_eV_per_atom": 0.71, "mean_states_per_eV_per_atom_in_ranges_from_the_fermi_level": {"−1.5 to 0 eV": 1.25, "−0.3 to 0 eV": 1.1, "0 to 0.3 eV": 0.67, "0 to 1.5 eV": 0.63}, "shares_at_the_fermi_level_percent": {"Hf 5d": 62, "Fe 3d": 16, "Cu 3d": 2, "the rest": 20}, "states_at_the_fermi_level_per_eV_per_atom_of_its_element": {"Hf 5d": 0.66, "Fe 3d": 0.66, "Cu 3d": 0.083}}, "ground_state": {"method": "r²SCAN", "program": "our DFT code", "energy_above_hull_meV_per_atom": 70, "magnetic_order": "antiferromagnetic", "kind_of_order_is_decided_in_this_method": false}, "notes_on_the_results": {"notes": ["Within 1.5 eV of the Fermi level the density of states, per eV and atom and averaged over about 0.1 eV, is highest (1.76) at −0.40 eV. It stays above half of that from −2.33 to −0.08 eV, which reaches beyond those 1.5 eV. Within 1.5 eV of the Fermi level it is lowest (0.48) at +0.60 eV.", "The remaining notes are on the crystal's structure and ground state.", "The magnetic order is undecided, since the lowest states are too close to rank with confidence."]}, "run_times": {"this_property": ["Our DFT code, r²SCAN single point with density of states (12 atoms, 363 k-points, 1,323-point k-mesh for the density of states, spin-polarised): 47 s on 16 vCPUs (AMD EPYC)."]}}